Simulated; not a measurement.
{"formula": "KCl", "space_group": "Fm-3m", "property": "relaxed structure and ground state", "method": {"name": "r²SCAN-L", "program": "VASP 6.6.1", "in_general": "The crystal is relaxed with density functional theory in VASP, a plane-wave PAW code, using r²SCAN-L, a meta-GGA functional that takes the density's Laplacian in place of the orbitals' kinetic energy, with spin. DFT starts from a learned potential's guess (PET-MAD or PET-OMat) where that lies near the starting structure, and from the starting structure too where the guess goes far. A few collinear magnetic orders are tried wherever a moment survives, and the relaxation keeps the starting symmetry unless such an order lowers it. All this is at 0 K, for perfectly ordered crystals, without zero-point energy, spin–orbit coupling, a Hubbard U or long-range dispersion forces. VASP gives the energies, forces and stresses, and our own optimiser moves the atoms and the cell, with the stress corrected for the finite cutoff. With moments it converges badly in VASP at these settings. In our tests on 16 small magnets a tenth of its runs failed, and only four crystals had a result after four or more hours on 16 CPUs. Four elements that it doesn't take here converged in it to energies that seem too low by over 0.1 eV per atom, and a compound could do the same.", "caveats": ["In our tests this functional took one or more elements, which it isn't run on, to energies that seem too low by over 0.1 eV per atom. A compound could do the same."]}, "structure": {"cell": {"a": 6.246}, "sites": [["K", "4a", 0, 0, 0], ["Cl", "4b", 0.5, 0.5, 0.5]], "relaxed_in": "r²SCAN-L", "starting_structure": "a measured one from the Crystallography Open Database", "before_relaxation": {"space_group": "Fm-3m", "cell": {"a": 6.288}, "sites": [["K", "4a", 0, 0, 0], ["Cl", "4b", 0.5, 0.5, 0.5]]}}, "values": {"volume_Å3_per_atom": 30.46, "density_g_per_cm3": 2.03, "formation_energy_eV_per_atom": -2.167, "band_gap_eV": 5.57, "least_direct_gap_eV": 5.57, "magnetic_order": "none"}, "measured": ["Measured at 298 K: a = 6.288 Å (Walker et al., American Mineralogist 89, 204, 2004; COD 9003112). The relaxed volume is 2.0% smaller."], "notes_on_the_results": {"notes": ["Relaxed KCl: space group Fm-3m, 2 atoms in the primitive cell, 30.46 Å³ per atom, 2.03 g/cm³", "Neighbours: K has 6 Cl at 3.12 Å [KCl₆ octahedron]. Cl has 6 K at 3.12 Å.", "Formation energy: −2.167 eV per atom, from bcc K (space group Im-3m) and Cl₂ molecules.", "Magnetism: no moments survive from a start with parallel spins.", "Band gap (r²SCAN-L): 5.57 eV, direct, at Γ."]}, "run_times": {"this_calculation": ["VASP, r²SCAN-L single point, 2 runs (2 atoms): 19 s (4×4×4 k-mesh, spin-polarised, light settings) and 27 s (7×7×7 k-mesh) on 4 vCPUs (Intel Xeon).", "The learned potential PET-OMat, finite-difference Hessian to precondition DFT's relaxation (2 atoms): 11 s on 4 vCPUs (AMD EPYC).", "VASP, r²SCAN-L relaxation (2 atoms, 4×4×4 k-mesh, 2 steps): 22 s on 4 vCPUs (Intel Xeon).", "VASP, r²SCAN-L single point with band energies (2 atoms, 5×5×5 k-mesh, bands at 47 k-points): 33 s on 4 vCPUs (Intel Xeon).", "Together these used 7.5 vCPU-minutes."]}}